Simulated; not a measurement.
{"formula": "Ga4SnO8", "space_group": "C2/m", "property": "spin–orbit splittings at the band edges", "method": {"name": "r²SCAN with spin–orbit coupling", "program": "dft", "known_error": "In our tests on 11 semiconductors with no atom heavier than tellurium, r²SCAN's split-off energies were typically 5% under the measured ones (in Carrier and Wei, arXiv:cond-mat/0403409), while its gaps are usually too narrow, and its spin splittings have had only one test against measurement (Sakano et al., arXiv:1205.3005)."}, "notes": ["The bands, and so the gap, were made self-consistent with spin–orbit coupling, with no atom moved.", "The crystal has an inversion, which with time reversal keeps every level twofold, so no band's spins are split.", "Coordinates of k are in the reciprocal axes of the conventional cell.", "The remaining notes are on the crystal's structure and ground state.", "The gap in r²SCAN is typically 20 to 30% too narrow, by our tests."], "structure": {"cell": {"a": 12.133, "b": 3.093, "c": 9.591, "beta": 123.43}, "sites": [["Ga", "4i", 0.2395, 0, 0.6335], ["Ga", "4i", 0.4649, 0, 0.2932], ["Sn", "2a", 0, 0, 0], ["O", "4i", 0.1037, 0, 0.6827], ["O", "4i", 0.172, 0, 0.2278], ["O", "4i", 0.3543, 0, 0.54], ["O", "4i", 0.4372, 0, 0.0835]], "relaxed_in": "r²SCAN", "starting_structure": "a calculated one from the Open Quantum Materials Database"}, "values": {"r²SCAN_gap_without_the_coupling_eV": 2.9, "r²SCAN_gap_with_the_coupling_eV": 2.91, "valence_top_at": "near k = (0.48, 0, −0.21)", "conduction_bottom_at": "Γ", "valence_spin_splitting_meV": 0, "valence_spin_splitting_coefficient_α_eV_Å": 0, "conduction_spin_splitting_meV": 0, "conduction_spin_splitting_coefficient_α_eV_Å": 0}, "ground_state": {"method": "r²SCAN", "program": "dft", "energy_above_hull_meV_per_atom": 10, "magnetic_order": "none"}, "notes_on_the_results": {"notes": ["Without the coupling, neither edge is a threefold level that lies clear of the other bands, so no split-off energy is given."]}, "run_times": {"this_property": ["r²SCAN+SOC single point with band energies (13 atoms, 81 k-points, with a search for the band edges): 3.5 min on 16 vCPUs (AMD EPYC)."]}}